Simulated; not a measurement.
{"formula": "Ba2Ir3CuSb4", "space_group": "P-4m2", "property": "electric field gradients and quadrupole couplings", "method": {"name": "r²SCAN", "program": "dft", "known_error": "These runs use's own PAW data, which differ from the ground state's."}, "notes": ["The gradients are for atoms at rest. Vzz is the tensor's principal value of largest size. A coupling is the size of eQVzz/h, for the isotope's tabulated quadrupole moment Q (Stone, IAEA, INDC(NDS)-0833, 2021). A site's number counts its element's sites in the structure's order.", "Spin–orbit coupling is left out, which can move the gradients at and beside Ir and Sb. In our tests it moved some heavy elements' by next to nothing, and Bi's in Bi₂Se₃ by over half."], "caution": "Some of these results are doubtful; see the notes after them.", "structure": {"cell": {"a": 4.731, "c": 10.419}, "sites": [["Ba", "2g", 0, 0.5, 0.2463], ["Ir", "1a", 0, 0, 0], ["Ir", "2g", 0, 0.5, 0.6167], ["Cu", "1b", 0.5, 0.5, 0], ["Sb", "1c", 0.5, 0.5, 0.5], ["Sb", "1d", 0, 0, 0.5], ["Sb", "2g", 0, 0.5, 0.875]], "relaxed_in": "r²SCAN", "starting_structure": "a calculated one from the Alexandria database"}, "values": {"sites": {"Ba": {"Vzz_1e21_V_per_m2": -3.0, "asymmetry": 0.51, "isotope": "137Ba", "quadrupole_coupling_size_MHz": 17.1, "highest_NQR_line_MHz": 8.94}, "Ir1": {"Vzz_1e21_V_per_m2": 6.79, "asymmetry": 0.0, "Vzz_axis": "along c", "isotope": "191Ir", "quadrupole_coupling_size_MHz": 134, "highest_NQR_line_MHz": 67.0}, "Ir2": {"Vzz_1e21_V_per_m2": -5.41, "asymmetry": 0.54, "Vzz_axis": "along c (towards a neighbouring Sb)", "isotope": "191Ir", "quadrupole_coupling_size_MHz": 107, "highest_NQR_line_MHz": 55.9}, "Cu": {"Vzz_1e21_V_per_m2": 0.77, "asymmetry": 0.0, "isotope": "63Cu", "quadrupole_coupling_size_MHz": 4.09, "highest_NQR_line_MHz": 2.05}, "Sb1": {"Vzz_1e21_V_per_m2": -15.2, "asymmetry": 0.0, "isotope": "121Sb", "quadrupole_coupling_size_MHz": 199, "highest_NQR_line_MHz": 59.7}, "Sb2": {"Vzz_1e21_V_per_m2": -14.0, "asymmetry": 0.0, "isotope": "121Sb", "quadrupole_coupling_size_MHz": 184, "highest_NQR_line_MHz": 55.1}, "Sb3": {"Vzz_1e21_V_per_m2": -1.98, "asymmetry": 0.22, "isotope": "121Sb", "quadrupole_coupling_size_MHz": 26.0, "highest_NQR_line_MHz": 7.73}}}, "ground_state": {"method": "r²SCAN", "program": "dft", "energy_above_hull_meV_per_atom": 63, "magnetic_order": "none"}, "notes_on_the_results": {"notes": ["By Löwdin's projections in the DFT code, Ir1's d orbitals hold 8.30 electrons, and dxy + dx²−y² − (dxz + dyz)/2 − dz² is −0.09, with z along the axis of Vzz; Ir2's d orbitals hold 8.23 electrons, and dxy + dx²−y² − (dxz + dyz)/2 − dz² is −0.15, with z along the axis of Vzz. These counts move charge from anions to cations, so they compare only between sites with like neighbours, and to about 0.03 electron. A positive imbalance makes Vzz more positive, but uneven p orbitals, which aren't counted, often outweigh it.", "The gradient at Ir1 and Ir2 is less sure than the known error says.", "At Ba, Cu, Sb1, Sb2 and Sb3, a coarser mesh of k-points may change the gradient by up to a quarter, or by 0.04 × 10²¹ V/m² where it is small."]}, "run_times": {"this_property": ["r²SCAN single point with electric field gradients (10 atoms, 1,690 k-points): 2.2 min on 4 vCPUs (Intel Xeon).", "r²SCAN single point with electric field gradients on a coarser k-mesh as a check (10 atoms, 784 k-points): 51 s on 4 vCPUs (Intel Xeon).", "r²SCAN single point (10 atoms, 384 k-points): 52 s on 4 vCPUs (AMD EPYC).", "Together these used 16 vCPU-minutes."]}}